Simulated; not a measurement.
{"formula": "Rh2HfIn", "space_group": "Fm-3m", "property": "optical response and colour of a metal", "method": {"name": "r²SCAN", "program": "dft", "known_error": "In our tests on 21 metals, its reflectance near 633 nm missed the measured one by 4 percentage points in the median, but by 19 to 28 in copper, TiN and AuAl₂, and in an earlier test by 38 in VN."}, "notes": ["The spectrum is that of independent particles, without local fields or spin–orbit coupling. The free electrons' damping isn't calculated, but taken as 0.1 eV. The transitions between bands are smeared by 0.1 eV, and their lifetimes, which would smooth peaks and dips, are left out.", "A reflectance is a flat surface's at normal incidence, and the colour is that of its mirror reflection in daylight. They and ε are means over polarisations. The film is free-standing and has that mean ε, and the sunlight is AM1.5G. The sphere is far smaller than the wavelength, and a value for a range is a mean over photon energy. The dip is the lowest clear local minimum from 390 to 750 nm, and its place is only rough.", "These are the figures of the magnetic order that is given, and can change much with that order. The plasma energy and colour can be far off if the moments are false.", "The lowest plasmon is taken as the first energy at which ε₁ rises through zero with an ε₂ under 2, or under 5 if that zero is sharp. The strongest peak of energy loss can lie far higher. Over 8 eV ε₁ often grazes zero, so the plasmon can be many eV wide, and another zero could have counted. Its energy hasn't been tested against measurement."], "caution": "The crystal's structure or ground state is in some doubt; see the notes after the results.", "values": {"unscreened_plasma_energy_of_free_electrons_eV": 4.71, "lowest_plasmon_eV": 14.1, "interband_onset_eV": null, "reflectance_percent": {"450 nm": 44, "550 nm": 36, "633 nm": 46, "650 nm": 47}, "permittivity_at_633_nm": {"ε1": 3.0, "ε2": 15}, "dip_in_reflectance": {"wavelength_nm": 540, "reflectance_percent": 36}, "interband_ε2": {"0.5 eV": 4.1, "0.75 eV": 7.6, "1 eV": 13, "1.25 eV": 23, "1.5 eV": 19, "2 eV": 14, "3 eV": 15, "5 eV": 14}, "colour_CIELAB": {"L*": 69, "a*": 9, "b*": -5, "C*": 10}, "sunlight_absorbed_by_an_opaque_piece_percent": 51, "daylight_through_a_10_nm_film_percent": 36, "absorption_of_a_small_sphere_in_water_um2_per_um3": {"400 to 700 nm": 12, "700 to 1350 nm": 6.1}, "mean_interband_ε2_from_800_to_2500_nm": 14}, "structure": {"cell": {"a": 6.439}, "sites": [["Rh", "8c", 0.25, 0.25, 0.25], ["Hf", "4a", 0, 0, 0], ["In", "4b", 0.5, 0.5, 0.5]], "relaxed_in": "r²SCAN", "starting_structure": "a calculated one from the Materials Project"}, "ground_state": {"method": "r²SCAN", "program": "dft", "energy_above_hull_meV_per_atom": 23, "magnetic_order": "ferromagnetic", "kind_of_order_is_decided_in_this_method": false}, "notes_on_the_results": {"notes": ["The mean ε₁ first rises through zero at 0.88 eV, but with an ε₂ of 12 that is too damped to count as a plasmon. The lowest zero that is sharp, or has little loss, is the plasmon at 14.10 eV.", "Up to 8 eV, the mean ε₂ of the transitions between bands has local peaks of 23 at 1.3 eV, 17 at 3.3 eV and 17 at 4.8 eV. It is already over 1 at 0.3 eV, the lowest energy that is looked at, so no onset is given. A clear window, in which it stays under 1 just above the plasmon, is looked for only where the plasmon lies under 5 eV.", "Between 0.5 and 5 eV, a small sphere of it in water absorbs with its most prominent peak at 2.12 eV, where its cross-section for each volume is 15 μm² per μm³ and ε is 3.4 + 11i. By 5 eV that cross-section has risen further, to 38. The sphere's plasmon needs ε₁ near −3.5 and a small ε₂.", "The remaining notes are on the crystal's structure and ground state.", "The crystal lies 23 meV per atom above another structure of this formula, one from OQMD in space group I4/mmm.", "The magnetic order is undecided, since the lowest states are too close to rank with confidence. DFT often gives a metal weak moments that the real one lacks, so this one's may not be real."]}, "run_times": {"this_property": ["r²SCAN single point with independent-particle optics (4 atoms, 15×15×15 k-mesh, 74 bands, k·p interpolation between the k-points, spin-polarised): 68 s on 4 vCPUs (AMD EPYC)."]}}